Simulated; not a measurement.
{"formula": "Rb2NpCl2F4", "space_group": "C2/m", "property": "refractive index and optical absorption", "method": {"name": "r²SCAN+rVV10 by independent particles, moved to HSE06's gap, without excitons, local fields, phonons or spin–orbit coupling", "program": "dft", "known_error": "We have no test on magnets, and in our tests on 54 other crystals with direct gaps over 1.2 eV, it missed the refractive index measured below the gap by 3% on average."}, "notes": ["Spin–orbit coupling, which is left out, splits a partly filled f shell, and may change the gap and this spectrum markedly.", "The onsets share the error of HSE06's gap. We have no test on such magnets, and in our tests on four magnetic dioxides of actinides HSE06 missed the measured gap by 0.3 eV on average.", "Coordinates of k are in the reciprocal axes of the conventional cell.", "The remaining notes are on the crystal's structure and ground state.", "A partly filled 5f shell has several states in r²SCAN, and a calculation can end in one that is up to 0.1 eV per atom above the lowest, with another gap and another ranking of the magnetic orders. An order of the 5f electrons can distort a crystal far more here than it really does: in our tests it strained a cubic one by 3.5%.", "The ground state's moments on neptunium are the spins alone, without the orbital moments that spin–orbit coupling brings. The real moments on neptunium, and their order, may be quite different, or they may vanish.", "r²SCAN puts the filled 5f levels of neptunium too high and the empty ones too low, so the real gap may be much wider than r²SCAN's, as it was by 1.5 to 2 eV in our tests of three dioxides.", "r²SCAN+rVV10 can choose the wrong magnetic order, or give one to a crystal that really has none."], "caution": "Some of these results are doubtful; see the notes after them.", "values": {"refractive_index_at_long_wavelengths": 1.52, "electronic_permittivity": 2.31, "refractive_index_at_589_nm": 1.53, "refractive_index_at_589_nm_by_polarisation": {"along b": 1.51, "along c": 1.51, "perpendicular to the bc plane": 1.57}, "birefringence_at_long_wavelengths": 0.057, "birefringence_at_589_nm": 0.062, "abbe_number": 64, "onset_of_direct_absorption_at_1_per_μm_eV": 6.14, "onset_above_band_gap_eV": 2.06, "onset_of_direct_absorption_at_10_per_μm_eV": 7.44, "direct_absorption_at_589_nm_per_μm": 0, "efficiency_of_an_ideal_solar_cell_0.5_μm_thick_by_direct_absorption_percent": 0.0}, "structure": {"cell": {"a": 11.629, "b": 6.593, "c": 7.021, "beta": 124.1}, "sites": [["Rb", "4i", 0.2416, 0, 0.6795], ["Np", "2a", 0, 0, 0], ["Cl", "4i", 0.2708, 0, 0.1733], ["F", "8j", 0.0532, 0.2221, 0.2588]], "relaxed_in": "r²SCAN+rVV10", "starting_structure": "a calculated one from the Alexandria database"}, "ground_state": {"method": "r²SCAN+rVV10", "program": "dft", "energy_above_hull_meV_per_atom": 128, "magnetic_order": "ferromagnetic", "kind_of_order_is_decided_in_this_method": false}, "notes_on_the_results": {"notes": ["Every transition is moved up by 2.46 eV, which makes the least direct gap 4.09 eV, as in HSE06. That is also its band gap, to within 0.02 eV.", "The transition across r²SCAN+rVV10's least direct gap, at the zone-boundary point k = (1, 0, 0), is forbidden or nearly so: its Kane energy 2|p|²/m is under 0.01 eV. No transition at that point up to 3.0 eV higher has a mean Kane energy of 1 eV.", "Direct absorption that is under 1 per μm, but can still matter in a thick piece, begins at the least direct gap of 4.09 eV.", "Some polarisation reaches 1 per μm at 4.79 eV, and each has done so by 6.39 eV. But they don't all reach it at once until 6.61 eV.", "Up to 11 eV, the mean ε₂, smoothed by 0.1 eV, has peaks of 1.6 at 7.6 eV, 0.97 at 8.7 eV, 2.1 at 10.1 eV and 1.8 at 10.7 eV.", "The mean indices, the absorption, its onsets and the efficiency are from n and k averaged over the three principal polarisations, whose permittivities are the eigenvalues of the complex tensor. The electronic permittivity is the mean of those eigenvalues in the static limit, and so needn't be the mean index squared.", "The shift exceeds the gap that it corrects, so the strength of the absorption near the edge is uncertain. Where that absorption is strong, the index is uncertain too, even at long wavelengths. In a magnet one shift for all transitions is crude, and those within an ion's own shell, which colour many such crystals, are missing. With Np, spin–orbit coupling could lower the edge by anything from almost nothing to about 1.2 eV, and no value from this spectrum is corrected for that. If p, d or f levels of Np form a band edge, spin–orbit coupling mixes them, which can brighten a weak or forbidden transition, though not one that parity forbids, and can shrink the spread between polarisations. r²SCAN+rVV10 misplaces the f levels of Np, so the transitions from or to them are unreliable.", "The remaining notes are on the crystal's structure and ground state.", "The crystal's relaxation began in space group I4/mmm with 9 atoms in the primitive cell, and didn't keep that symmetry.", "The magnetic order is undecided, since the lowest states are too close to rank with confidence."]}, "run_times": {"this_property": ["HSE06 single point with band energies, 2 runs (9 atoms, 36 k-points, bands at 3 k-points, spin-polarised): 3.9 to 4.7 min each on 16 vCPUs (Intel Xeon).", "PBEsol+U single point, 3 runs (9 atoms, 16 k-points, spin-polarised): 6 to 27 s each on 4 vCPUs (Intel Xeon), summing to 45 s.", "PBEsol+U search for the lowest filling of the orbitals (9 atoms, 16 k-points, spin-polarised, light settings): 67 s on 4 vCPUs (Intel Xeon).", "r²SCAN+rVV10 single point with independent-particle optics, 2 runs (9 atoms, 180 k-points, spin-polarised): 84 s (1 k-point for the optics, 29 empty bands) and 7.3 min (54 empty bands, k·p interpolation between the k-points) on 16 vCPUs (Intel Xeon).", "Together these used 4.7 vCPU-hours."]}}